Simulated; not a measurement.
{"formula": "HgZnTe2", "space_group": "Pmc2_1", "property": "piezoelectric response", "method": {"name": "r²SCAN+rVV10, from the Berry phases and stresses of strained cells, the Born charges and the vibrations at Γ, at 0 K, with the response to a field in r²SCAN", "program": "dft", "known_error": "In our tests of r²SCAN on three crystals like wurtzite, d₃₃ was 2 to 20% from the measured one, and a soft crystal's coefficients, or those whose electrons' and atoms' parts largely cancel, can be much further off."}, "notes": ["The coefficients are the independent ones of one domain, in Voigt's notation, with x along a and y in the plane of a and b. e is for a held strain, and d for a free crystal. Both change sign in the inverted crystal.", "The remaining notes are on the crystal's structure and ground state.", "The ground state's two gaps alone don't show whether spin–orbit coupling has inverted the bands.", "Without spin–orbit coupling, a narrow gap in r²SCAN+rVV10 of a compound of Sb, Te, Hg or Tl can be too wide as well as too narrow.", "With spin–orbit coupling a gap in r²SCAN+rVV10 is usually too narrow, unless the bands are inverted, so it needn't be nearer the real one than the gap without."], "caution": "Some of these results are doubtful; see the notes after them.", "values": {"largest_longitudinal_e_C_per_m2": 0.1, "largest_longitudinal_d_pC_per_N": 2.3, "largest_shear_d_pC_per_N": 4.6, "size_of_hydrostatic_d_pC_per_N": 1.4, "largest_longitudinal_g_mV_m_per_N": 17.1, "largest_thickness_coupling_k2_percent": 0.1, "largest_shear_thickness_coupling_k2_percent": 0.2, "largest_clamped_film_e31f_C_per_m2": 0.14, "largest_harvesting_figure_GPa": 0.15, "e_C_per_m2": {"e15": -0.07, "e24": -0.05, "e31": -0.13, "e32": -0.09, "e33": 0.04}, "d_pC_per_N": {"d15": -4.6, "d24": -3.5, "d31": -1.9, "d32": -0.9, "d33": 1.3}, "elastic_constants_GPa": {"C11": 70.6, "C12": 37.6, "C13": 28.6, "C22": 72.5, "C23": 30.2, "C33": 89.8, "C44": 15.1, "C55": 14.8, "C66": 16.1}}, "structure": {"cell": {"a": 4.421, "b": 7.71, "c": 7.327}, "sites": [["Hg", "2a", 0, 0.1731, 0], ["Zn", "2b", 0.5, 0.3364, 0.4907], ["Te", "2a", 0, 0.1769, 0.3834], ["Te", "2b", 0.5, 0.3497, 0.8512]], "relaxed_in": "r²SCAN+rVV10", "starting_structure": "a calculated one from the Alexandria database"}, "ground_state": {"method": "r²SCAN+rVV10", "program": "dft", "energy_above_hull_meV_per_atom": 13, "magnetic_order": "none"}, "notes_on_the_results": {"notes": ["The longitudinal e is largest in size along (x, y, z) = (0.84, 0.00, 0.54), at −0.10 C/m². Of that, +0.35 comes from the electrons with the atoms held, and −0.45 from the atoms' shifts.", "A plate's most nearly longitudinal thickness vibration has a coupling k² of up to 0.1%, with the plate's normal along (x, y, z) = (0.85, 0.00, 0.53). Along it, the static permittivity with the cell held is 15.1, and the stiffness against stretching is 67 GPa. A shear thickness vibration's k² is up to 0.2%, with the normal along (x, y, z) = (0.50, 0.00, 0.86). Its motion is along (x, y, z) = (0.93, 0.00, −0.36), with an e of 0.08 C/m² in size and a stiffness at zero field of 21.7 GPa. The static permittivity along that normal is 15.0.", "In a film that its substrate holds in the plane, the transverse coefficient e₃₁,f, which is the charge on its faces for a stretch in the plane, is up to 0.14 C/m² in size, with the film's normal along c. With that normal, e₃₁,f is −0.14 C/m² for a stretch along (x, y, z) = (1.00, 0.00, 0.00), against −0.11 for one across that. Of the −0.14, +0.67 comes from the electrons with the atoms held, and −0.81 from the atoms' shifts. The harvesting figure e₃₁,f²/ε is up to 0.15 GPa, with the normal along c, where the film's relative permittivity is 15.0.", "In size, the largest longitudinal d is 2.3 pC/N, along (x, y, z) = (0.85, 0.00, 0.53). The largest voltage coefficient g of a plate with electrodes on its faces, which is d over the free crystal's permittivity, both along its normal, is 17.1 mV m/N, along (x, y, z) = (0.85, 0.00, 0.53). The largest shear coefficient of any cut is 4.6 pC/N in size, with the field along a, and the shear in a plane that contains the field. The hydrostatic coefficient, which is the polarisation that an equal pressure on all sides gives, is 1.4 pC/N in size. For a field along the polar axis, in whichever sense gives the larger result, the least of the three principal strain coefficients is −1.3 pC/N.", "The electrons' and the atoms' parts largely cancel, so e and the figures that follow from it are rough.", "The lowest vibration at Γ, at 19 cm⁻¹, is too near zero to tell whether the crystal would distort.", "Spin–orbit coupling may invert the bands, and these values, which leave it out, could then be far off.", "The remaining notes are on the crystal's structure and ground state.", "Another structure of this formula, one built by analogy in space group I-42d, lies 10 meV per atom below the crystal."]}, "run_times": {"this_property": ["r²SCAN+rVV10 finite-difference Γ-point phonons with their ground state (8 atoms, 160 k-points): 3.3 min on 16 vCPUs (Intel Xeon).", "r²SCAN DFPT permittivity and Born charges with their ground state (8 atoms, 160 k-points, further k-points of its own for the field's response): 44 s on 16 vCPUs (AMD EPYC).", "r²SCAN+rVV10 single point with Berry-phase polarisation, 7 runs (8 atoms, 420 k-points): 12 to 39 s each on 16 vCPUs, summing to 2.5 min.", "Together these used 1.7 vCPU-hours."]}}